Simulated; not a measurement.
{"series": "H at the O vacancy of amorphous HfO₂ in a stack of amorphous HfO₂ on amorphous In₃GaZn₂O₈, by its depth at interface 1, amorphous In₃GaZn₂O₈ under amorphous HfO₂", "what_changes": "its depth, and with it the local bonds and strain, which differ from site to site", "about": "These values are gathered from the members' own records, and the series may have further members that aren't given here. A pair of members is compared in the methods that have both. The methods disagree on it if two put it in opposite orders, each by more than any stated margin, and it's otherwise too close to tell if one is within that margin. Signs are counted likewise. A percentage is null where the mean size is within the margin. Agreement between methods doesn't show that they're right.", "quantities": [{"quantity": "the binding energy against the free atoms or radicals, in eV, with the Fermi level at mid-gap in amorphous In₃GaZn₂O₈", "methods_and_checks": ["Plane-wave PAW DFT, with waves that fade out about a cutoff of 510 eV and end at 561, the one k-point (¼, ¼, ¼) and 0.01 eV of Gaussian smearing. The meta-GGA r²SCAN and the screened hybrid HSE06 each relaxed all the atoms, at a fixed lattice. The learned potential PET-MAD proposed the forms. Each defect is in its lowest held charge, and a group such as OH is whole unless a note says otherwise. A layer's band edges are calculated apart, in the same functional on a k-mesh, and lined up by the potential at its inner atoms. They are the bulk material's, and lack a thin layer's confinement, though a monolayer's are those of the lone sheet. A crystal's have r²SCAN's shift from spin–orbit coupling, which nothing else has, and a glass's lie in the tails of its bands. Against 10 measured activation energies of H₂'s reaction with dangling bonds and of the H's loss, with zero-point terms, HSE06 was 0.35 eV off on average (16% of their size). That missed our marks, but beat predicting no change between like cases. The others' mean misses were: HISS 0.36 eV (17%), r²SCAN 0.39 eV (18%). At the Si and Ge of a channel, its barriers counted from H₂ in the gas were on average 0.33 eV too low (21%), and its energies to free an H atom 0.48 eV too high (18%). Some of the measured barriers count from H₂ dissolved in the oxide, which could move that first error by 0.1 eV (6%) either way. Those are all in Si, SiGe, SiC or SiO₂, and no other material's, passivant's or step's energy was checked. r²SCAN's anharmonic X–H stretches were on average 2.6% from 12 measured ones, some of them on free surfaces. That failed our check, as it did no better between like cases than predicting no change. Against 10 measured levels of dangling bonds at Si and SiC under SiO₂, HSE06 was 0.58 eV off on average (28% of the gap). That failed our check, as it did no better between like cases than predicting no change. On Si its +1/0 levels were on average 0.31 eV too low (28%), and its 0/−1 levels 0.13 eV too high (12%). On SiC those of a C adatom over a second-layer C, which may not be the measured centre, were 2.01 eV too high (62%). Against 46 measured levels of main-group defects in bulk crystals, placed in the middle of such stacks' channels, HSE06 gave a value for 43, and was 0.13 eV off on average (7% of the gap). That missed our marks, but beat predicting no change between like cases. Against 24 measured levels of transition metals placed likewise, HSE06 was 0.18 eV off on average (13% of the gap). That passed our check. Against 9 measured levels in insulators, which are less surely assigned, HSE06 gave a value for 7, and was 0.54 eV off on average (8% of the insulator's calculated gap), mostly too low. That missed our marks, but beat predicting no change between like cases. Against 36 measured valence offsets at insulators, HSE06 was 0.73 eV off on average (36% of their size), mostly too low. That missed our marks, but beat predicting no change between like cases. HSE06's isotropic hyperfine couplings were a median of 22% from 9 measured ones. That missed our marks, but beat predicting no change between like cases."], "members": [{"member": "at a depth of 0.1 Å (O113, which was bonded to two Hf and one Zn)", "note": "At mid-gap HSE06 has the charge +2 when bare, and +3 with the passivant. In HSE06's charge +3 the passivant has left the vacancy's neighbours, and bonds only to O114. The vacancy has itself moved or spread, so that charge's energies and levels include a rearrangement. In HSE06's charge +2 the passivant has left the vacancy's neighbours, and bonds only to O114. The vacancy has itself moved or spread, so that charge's energies and levels include a rearrangement. In HSE06's charge +1 the passivant has left the vacancy's neighbours, and bonds only to O114. The vacancy has itself moved or spread, so that charge's energies and levels include a rearrangement. This site's other passivants may count from the higher form, so their energies needn't compare with these. Bare: In HSE06's charge +2 and 0 the form given has rebonded, so that the defect left the site at which it was made, or spread into the glass. Bare: In charge +2 the atoms ended in different forms in HSE06 and r²SCAN, so part of their difference is one of structure. With the passivant: In HSE06 these atoms have left their sites in the clean stack, by up to 2.1 Å: in charge +3, Zn51, O114, O121 and O209; in charge +2, O114 and O209; in charge +1, O114. The energies and levels of such a charge include that rearrangement. With the passivant: In charge +2 the atoms ended in different forms in HSE06 and r²SCAN, so part of their difference is one of structure.", "HSE06": 4.05, "HISS": 4.17, "r²SCAN": 3.78}, {"member": "at a depth of 0.8 Å (O210, which was bonded to three Hf)", "note": "At mid-gap HSE06 has the charge +2 when bare, and +3 with the passivant. In HSE06's charge +3 the passivant has left the vacancy's neighbours, and bonds only to O89. The vacancy has itself moved or spread, so that charge's energies and levels include a rearrangement, which the bare defect's may lack. Bare: In HSE06's charge +2 every held start rebonded, so that the defect left the site at which it was made, or spread into the glass. A level to a charge that stayed includes that rearrangement, which needn't be undone when the carrier returns. With the passivant: In HSE06's charge +3 every held start rebonded, so that the defect left the site at which it was made, or spread into the glass. A level to a charge that stayed includes that rearrangement, which needn't be undone when the carrier returns.", "HSE06": 3.35, "HISS": 3.41, "r²SCAN": 3.03}, {"member": "at a depth of 2.0 Å (O193, which was bonded to three Hf and one Zn)", "note": "At mid-gap HSE06 has the charge +2 when bare, and +3 with the passivant. In HSE06's charge +3 the passivant has left the vacancy's neighbours, and bonds only to O88. That charge's energies and levels are those of the open vacancy with the passivant beside it.", "HSE06": 3.71, "HISS": 3.79, "r²SCAN": 3.37}, {"member": "at a depth of 5.1 Å (O221, which was bonded to two Hf)", "note": "At mid-gap HSE06 has the charge +2 when bare, and +3 with the passivant. In HSE06's charge +3 the passivant has left the vacancy's neighbours, and bonds only to O92. The vacancy has itself moved or spread, so that charge's energies and levels include a rearrangement, which the bare defect's may lack. Bare: In HSE06's charge +2 every held start rebonded, so that the defect left the site at which it was made, or spread into the glass.", "HSE06": 3.64, "HISS": 3.76, "r²SCAN": 3.32}], "agreement": {"margin": 0.05, "all methods": {"on_each_member's_sign": {"agree": 4, "disagree": 0}, "on_each_pair's_order": {"agree": 5, "disagree": 0, "too_close_to_tell": 1}}, "HISS against HSE06": {"on_each_member's_sign": {"agree": 4, "disagree": 0}, "on_each_pair's_order": {"agree": 5, "disagree": 0, "too_close_to_tell": 1}, "mean_difference": 0.095, "mean_absolute_difference_as_percent_of_the_mean_size": 2.6, "mean_absolute_difference_in_changes_between_members_as_percent_of_their_mean_size": 10.1}, "r²SCAN against HSE06": {"on_each_member's_sign": {"agree": 4, "disagree": 0}, "on_each_pair's_order": {"agree": 5, "disagree": 0, "too_close_to_tell": 1}, "mean_difference": -0.313, "mean_absolute_difference_as_percent_of_the_mean_size": 8.5, "mean_absolute_difference_in_changes_between_members_as_percent_of_their_mean_size": 9.7}}}, {"quantity": "the energy that passivation takes up, in eV, with atoms exchanged with their elements and the Fermi level at mid-gap in amorphous In₃GaZn₂O₈", "methods_and_checks": ["Plane-wave PAW DFT, with waves that fade out about a cutoff of 510 eV and end at 561, the one k-point (¼, ¼, ¼) and 0.01 eV of Gaussian smearing. The meta-GGA r²SCAN and the screened hybrid HSE06 each relaxed all the atoms, at a fixed lattice. The learned potential PET-MAD proposed the forms. Each defect is in its lowest held charge, and a group such as OH is whole unless a note says otherwise. A layer's band edges are calculated apart, in the same functional on a k-mesh, and lined up by the potential at its inner atoms. They are the bulk material's, and lack a thin layer's confinement, though a monolayer's are those of the lone sheet. A crystal's have r²SCAN's shift from spin–orbit coupling, which nothing else has, and a glass's lie in the tails of its bands. Against 10 measured activation energies of H₂'s reaction with dangling bonds and of the H's loss, with zero-point terms, HSE06 was 0.35 eV off on average (16% of their size). That missed our marks, but beat predicting no change between like cases. The others' mean misses were: HISS 0.36 eV (17%), r²SCAN 0.39 eV (18%). At the Si and Ge of a channel, its barriers counted from H₂ in the gas were on average 0.33 eV too low (21%), and its energies to free an H atom 0.48 eV too high (18%). Some of the measured barriers count from H₂ dissolved in the oxide, which could move that first error by 0.1 eV (6%) either way. Those are all in Si, SiGe, SiC or SiO₂, and no other material's, passivant's or step's energy was checked. r²SCAN's anharmonic X–H stretches were on average 2.6% from 12 measured ones, some of them on free surfaces. That failed our check, as it did no better between like cases than predicting no change. Against 10 measured levels of dangling bonds at Si and SiC under SiO₂, HSE06 was 0.58 eV off on average (28% of the gap). That failed our check, as it did no better between like cases than predicting no change. On Si its +1/0 levels were on average 0.31 eV too low (28%), and its 0/−1 levels 0.13 eV too high (12%). On SiC those of a C adatom over a second-layer C, which may not be the measured centre, were 2.01 eV too high (62%). Against 46 measured levels of main-group defects in bulk crystals, placed in the middle of such stacks' channels, HSE06 gave a value for 43, and was 0.13 eV off on average (7% of the gap). That missed our marks, but beat predicting no change between like cases. Against 24 measured levels of transition metals placed likewise, HSE06 was 0.18 eV off on average (13% of the gap). That passed our check. Against 9 measured levels in insulators, which are less surely assigned, HSE06 gave a value for 7, and was 0.54 eV off on average (8% of the insulator's calculated gap), mostly too low. That missed our marks, but beat predicting no change between like cases. Against 36 measured valence offsets at insulators, HSE06 was 0.73 eV off on average (36% of their size), mostly too low. That missed our marks, but beat predicting no change between like cases. HSE06's isotropic hyperfine couplings were a median of 22% from 9 measured ones. That missed our marks, but beat predicting no change between like cases."], "members": [{"member": "at a depth of 0.1 Å (O113, which was bonded to two Hf and one Zn)", "note": "At mid-gap HSE06 has the charge +2 when bare, and +3 with the passivant. In HSE06's charge +3 the passivant has left the vacancy's neighbours, and bonds only to O114. The vacancy has itself moved or spread, so that charge's energies and levels include a rearrangement. In HSE06's charge +2 the passivant has left the vacancy's neighbours, and bonds only to O114. The vacancy has itself moved or spread, so that charge's energies and levels include a rearrangement. In HSE06's charge +1 the passivant has left the vacancy's neighbours, and bonds only to O114. The vacancy has itself moved or spread, so that charge's energies and levels include a rearrangement. This site's other passivants may count from the higher form, so their energies needn't compare with these. Bare: In HSE06's charge +2 and 0 the form given has rebonded, so that the defect left the site at which it was made, or spread into the glass. Bare: In charge +2 the atoms ended in different forms in HSE06 and r²SCAN, so part of their difference is one of structure. With the passivant: In HSE06 these atoms have left their sites in the clean stack, by up to 2.1 Å: in charge +3, Zn51, O114, O121 and O209; in charge +2, O114 and O209; in charge +1, O114. The energies and levels of such a charge include that rearrangement. With the passivant: In charge +2 the atoms ended in different forms in HSE06 and r²SCAN, so part of their difference is one of structure.", "HSE06": -1.78, "HISS": -1.91, "r²SCAN": -1.45}, {"member": "at a depth of 0.8 Å (O210, which was bonded to three Hf)", "note": "At mid-gap HSE06 has the charge +2 when bare, and +3 with the passivant. In HSE06's charge +3 the passivant has left the vacancy's neighbours, and bonds only to O89. The vacancy has itself moved or spread, so that charge's energies and levels include a rearrangement, which the bare defect's may lack. Bare: In HSE06's charge +2 every held start rebonded, so that the defect left the site at which it was made, or spread into the glass. A level to a charge that stayed includes that rearrangement, which needn't be undone when the carrier returns. With the passivant: In HSE06's charge +3 every held start rebonded, so that the defect left the site at which it was made, or spread into the glass. A level to a charge that stayed includes that rearrangement, which needn't be undone when the carrier returns.", "HSE06": -1.08, "HISS": -1.15}, {"member": "at a depth of 2.0 Å (O193, which was bonded to three Hf and one Zn)", "note": "At mid-gap HSE06 has the charge +2 when bare, and +3 with the passivant. In HSE06's charge +3 the passivant has left the vacancy's neighbours, and bonds only to O88. That charge's energies and levels are those of the open vacancy with the passivant beside it.", "HSE06": -1.45, "HISS": -1.53}, {"member": "at a depth of 5.1 Å (O221, which was bonded to two Hf)", "note": "At mid-gap HSE06 has the charge +2 when bare, and +3 with the passivant. In HSE06's charge +3 the passivant has left the vacancy's neighbours, and bonds only to O92. The vacancy has itself moved or spread, so that charge's energies and levels include a rearrangement, which the bare defect's may lack. Bare: In HSE06's charge +2 every held start rebonded, so that the defect left the site at which it was made, or spread into the glass.", "HSE06": -1.38, "HISS": -1.5, "r²SCAN": -0.99}]}, {"quantity": "the level +3/+1 with the passivant, in eV over the valence edge of amorphous In₃GaZn₂O₈", "methods_and_checks": ["Plane-wave PAW DFT, with waves that fade out about a cutoff of 510 eV and end at 561, the one k-point (¼, ¼, ¼) and 0.01 eV of Gaussian smearing. The meta-GGA r²SCAN and the screened hybrid HSE06 each relaxed all the atoms, at a fixed lattice. The learned potential PET-MAD proposed the forms. Each defect is in its lowest held charge, and a group such as OH is whole unless a note says otherwise. A layer's band edges are calculated apart, in the same functional on a k-mesh, and lined up by the potential at its inner atoms. They are the bulk material's, and lack a thin layer's confinement, though a monolayer's are those of the lone sheet. A crystal's have r²SCAN's shift from spin–orbit coupling, which nothing else has, and a glass's lie in the tails of its bands. Against 10 measured activation energies of H₂'s reaction with dangling bonds and of the H's loss, with zero-point terms, HSE06 was 0.35 eV off on average (16% of their size). That missed our marks, but beat predicting no change between like cases. The others' mean misses were: HISS 0.36 eV (17%), r²SCAN 0.39 eV (18%). At the Si and Ge of a channel, its barriers counted from H₂ in the gas were on average 0.33 eV too low (21%), and its energies to free an H atom 0.48 eV too high (18%). Some of the measured barriers count from H₂ dissolved in the oxide, which could move that first error by 0.1 eV (6%) either way. Those are all in Si, SiGe, SiC or SiO₂, and no other material's, passivant's or step's energy was checked. r²SCAN's anharmonic X–H stretches were on average 2.6% from 12 measured ones, some of them on free surfaces. That failed our check, as it did no better between like cases than predicting no change. Against 10 measured levels of dangling bonds at Si and SiC under SiO₂, HSE06 was 0.58 eV off on average (28% of the gap). That failed our check, as it did no better between like cases than predicting no change. On Si its +1/0 levels were on average 0.31 eV too low (28%), and its 0/−1 levels 0.13 eV too high (12%). On SiC those of a C adatom over a second-layer C, which may not be the measured centre, were 2.01 eV too high (62%). Against 46 measured levels of main-group defects in bulk crystals, placed in the middle of such stacks' channels, HSE06 gave a value for 43, and was 0.13 eV off on average (7% of the gap). That missed our marks, but beat predicting no change between like cases. Against 24 measured levels of transition metals placed likewise, HSE06 was 0.18 eV off on average (13% of the gap). That passed our check. Against 9 measured levels in insulators, which are less surely assigned, HSE06 gave a value for 7, and was 0.54 eV off on average (8% of the insulator's calculated gap), mostly too low. That missed our marks, but beat predicting no change between like cases. Against 36 measured valence offsets at insulators, HSE06 was 0.73 eV off on average (36% of their size), mostly too low. That missed our marks, but beat predicting no change between like cases. HSE06's isotropic hyperfine couplings were a median of 22% from 9 measured ones. That missed our marks, but beat predicting no change between like cases."], "members": [{"member": "at a depth of 0.1 Å (O113, which was bonded to two Hf and one Zn)", "note": "In HSE06's charge +3 the passivant has left the vacancy's neighbours, and bonds only to O114. The vacancy has itself moved or spread, so that charge's energies and levels include a rearrangement. In HSE06's charge +2 the passivant has left the vacancy's neighbours, and bonds only to O114. The vacancy has itself moved or spread, so that charge's energies and levels include a rearrangement. In HSE06's charge +1 the passivant has left the vacancy's neighbours, and bonds only to O114. The vacancy has itself moved or spread, so that charge's energies and levels include a rearrangement. This site's other passivants may count from the higher form, so their energies needn't compare with these. Bare: In HSE06's charge +2 and 0 the form given has rebonded, so that the defect left the site at which it was made, or spread into the glass. Bare: In charge +2 the atoms ended in different forms in HSE06 and r²SCAN, so part of their difference is one of structure. With the passivant: In HSE06 these atoms have left their sites in the clean stack, by up to 2.1 Å: in charge +3, Zn51, O114, O121 and O209; in charge +2, O114 and O209; in charge +1, O114. The energies and levels of such a charge include that rearrangement. With the passivant: In charge +2 the atoms ended in different forms in HSE06 and r²SCAN, so part of their difference is one of structure.", "HSE06": 2.83, "HISS": 3.41, "TASK": 2.06, "r²SCAN": 1.97}, {"member": "at a depth of 0.8 Å (O210, which was bonded to three Hf)", "note": "In HSE06's charge +3 the passivant has left the vacancy's neighbours, and bonds only to O89. The vacancy has itself moved or spread, so that charge's energies and levels include a rearrangement, which the bare defect's may lack. Bare: In HSE06's charge +2 every held start rebonded, so that the defect left the site at which it was made, or spread into the glass. A level to a charge that stayed includes that rearrangement, which needn't be undone when the carrier returns. With the passivant: In HSE06's charge +3 every held start rebonded, so that the defect left the site at which it was made, or spread into the glass. A level to a charge that stayed includes that rearrangement, which needn't be undone when the carrier returns.", "HSE06": 2.75, "HISS": 3.25, "TASK": 2.01, "r²SCAN": 1.84}, {"member": "at a depth of 2.0 Å (O193, which was bonded to three Hf and one Zn)", "note": "In HSE06's charge +3 the passivant has left the vacancy's neighbours, and bonds only to O88. That charge's energies and levels are those of the open vacancy with the passivant beside it.", "HSE06": 2.8, "HISS": 3.37, "TASK": 1.89, "r²SCAN": 1.84}, {"member": "at a depth of 5.1 Å (O221, which was bonded to two Hf)", "note": "In HSE06's charge +3 the passivant has left the vacancy's neighbours, and bonds only to O92. The vacancy has itself moved or spread, so that charge's energies and levels include a rearrangement, which the bare defect's may lack. Bare: In HSE06's charge +2 every held start rebonded, so that the defect left the site at which it was made, or spread into the glass.", "HSE06": 2.48, "HISS": 2.98, "TASK": 1.69, "r²SCAN": 1.56}], "agreement": {"margin": 0.05, "HISS against HSE06": {"on_each_member's_sign": {"agree": 4, "disagree": 0}, "on_each_pair's_order": {"agree": 4, "disagree": 0, "too_close_to_tell": 2}, "mean_difference": 0.538, "mean_absolute_difference_as_percent_of_the_mean_size": 19.8, "mean_absolute_difference_in_changes_between_members_as_percent_of_their_mean_size": 28.2}, "TASK against HSE06": {"on_each_member's_sign": {"agree": 4, "disagree": 0}, "on_each_pair's_order": {"agree": 3, "disagree": 0, "too_close_to_tell": 3}, "mean_difference": -0.802, "mean_absolute_difference_as_percent_of_the_mean_size": 29.6, "mean_absolute_difference_in_changes_between_members_as_percent_of_their_mean_size": 48.2}, "r²SCAN against HSE06": {"on_each_member's_sign": {"agree": 4, "disagree": 0}, "on_each_pair's_order": {"agree": 4, "disagree": 0, "too_close_to_tell": 2}, "mean_difference": -0.912, "mean_absolute_difference_as_percent_of_the_mean_size": 33.6, "mean_absolute_difference_in_changes_between_members_as_percent_of_their_mean_size": 28.2}}}]}